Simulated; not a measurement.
{"formula": "Rb2NaCeF8", "space_group": "I-4m2", "property": "band gap", "method": {"name": "HSE06, without phonons or spin–orbit coupling", "program": "dft", "known_error": "We have no test on such magnets, and in our tests on 44 magnetic insulators of 3d metals HSE06 missed the measured gap by 0.7 eV on average."}, "notes": ["Coordinates of k are in the reciprocal axes of the conventional cell.", "The remaining notes are on the crystal's structure and ground state.", "r²SCAN leaves the 4f electron of trivalent Ce at the Fermi level, which can make an insulator a metal. A partly filled 4f shell has several states in r²SCAN, and a calculation can end in one that is up to 0.1 eV per atom above the lowest.", "r²SCAN can choose the wrong magnetic order, or give one to a crystal that really has none."], "structure": {"cell": {"a": 6.168, "c": 11.199}, "sites": [["Rb", "2a", 0, 0, 0], ["Rb", "2c", 0, 0.5, 0.25], ["Na", "2b", 0, 0, 0.5], ["Ce", "2d", 0, 0.5, 0.75], ["F", "16j", 0.2011, 0.2741, 0.6343]], "relaxed_in": "r²SCAN", "starting_structure": "a calculated one from the Alexandria database"}, "values": {"band_gap_eV": 0.39, "gap_type": "direct", "valence_top_at": "zone-boundary point k = (0, 0, 1)", "conduction_bottom_at": "zone-boundary point k = (0, 0, 1)", "least_direct_gap_eV": 0.39, "sizes_of_the_largest_moments_within_atomic_spheres_μB": {"F": 0.14}}, "ground_state": {"method": "r²SCAN", "program": "dft", "energy_above_hull_meV_per_atom": 98, "band_gap_eV": 0.07, "magnetic_order": "ferromagnetic", "kind_of_order_is_decided_in_this_method": false}, "notes_on_the_results": {"notes": ["Both edges belong to the minority spin.", "The conduction bands are as low at a point near k = (0.17, 0, 1), to within 0.01 eV."]}, "run_times": {"this_property": ["HSE06 single point with band energies, 2 runs (12 atoms, 32 k-points, spin-polarised): 1.8 min (bands at 3 k-points) and 3.0 min (bands at 5 k-points) on 16 vCPUs (Intel Xeon).", "PBEsol+U single point (12 atoms, 16 k-points, spin-polarised): 9 s on 4 vCPUs (Intel Xeon).", "HSE06 single point (12 atoms, 32 k-points, spin-polarised): 35 s on 16 vCPUs (Intel Xeon).", "Together these used 87 vCPU-minutes."]}}